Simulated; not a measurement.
{"formula": "RbKHF", "space_group": "R3m", "property": "refractive index and optical absorption", "method": {"name": "r²SCAN by independent particles, moved to HSE06's gap, without excitons, local fields, phonons or spin–orbit coupling", "program": "dft", "known_error": "In our tests on 54 crystals with direct gaps over 1.2 eV, it missed the refractive index measured below the gap by 3% on average, while Abbe numbers were about a quarter too high, and absorption near the edge was often only half the measured."}, "notes": ["The onsets rest on HSE06's gap, which is too narrow in such halides, and leave out excitons, which lower a real edge and so take back part of that error. In our tests on five, that gap lay from 1.5 eV under the measured edge of absorption to 0.3 above it.", "Coordinates of k are in the reciprocal axes of the conventional cell.", "The remaining notes are on the crystal's structure and ground state.", "The gap in r²SCAN is typically 20 to 30% too narrow, by our tests."], "values": {"refractive_index_at_long_wavelengths": 1.51, "electronic_permittivity": 2.28, "refractive_index_at_589_nm": 1.53, "birefringence_at_long_wavelengths": 0.0, "birefringence_at_589_nm": 0.0, "abbe_number": 31, "onset_of_direct_absorption_at_1_per_μm_eV": 5.31, "onset_above_band_gap_eV": 0.79, "onset_of_direct_absorption_at_10_per_μm_eV": 5.5, "direct_absorption_at_589_nm_per_μm": 0, "efficiency_of_an_ideal_solar_cell_0.5_μm_thick_by_direct_absorption_percent": 0.0}, "structure": {"cell": {"a": 3.974, "c": 19.558}, "sites": [["Rb", "3a", 0, 0, 0], ["K", "3a", 0, 0, 0.4913], ["H", "3a", 0, 0, 0.2406], ["F", "3a", 0, 0, 0.7498]], "relaxed_in": "r²SCAN", "starting_structure": "a calculated one from the Alexandria database"}, "ground_state": {"method": "r²SCAN", "program": "dft", "energy_above_hull_meV_per_atom": 15, "magnetic_order": "none"}, "notes_on_the_results": {"notes": ["Every transition is moved up by 0.75 eV, which makes the least direct gap 5.29 eV, as in HSE06. The band gap in HSE06 is 4.52 eV, and without phonons nothing is absorbed between the two.", "The transition across r²SCAN's least direct gap, at the zone-boundary point k = (0, 0, 1.5), is allowed: its Kane energy 2|p|²/m is 2.26 eV, as a mean over polarisations (0.00 across c and 6.8 along c).", "Some polarisation reaches 1 per μm at 5.29 eV, and at 5.45 eV all of them do, a spread of 0.16 eV. By axis, it is first reached at 5.45 eV across c and 5.29 eV along c.", "Up to 12 eV, the mean ε₂, smoothed by 0.1 eV, has 5 peaks, of which the lowest in energy and the most prominent are 3.0 at 6.1 eV, 1.5 at 7.5 eV, 1.4 at 9.1 eV and 1.8 at 9.9 eV."]}, "run_times": {"this_property": ["HSE06 single point with band energies (4 atoms, 64 k-points, bands at 3 k-points): 12 s on 16 vCPUs (Intel Xeon).", "r²SCAN single point with independent-particle optics (4 atoms, 196 k-points, 31 bands, k·p interpolation between the k-points): 20 s on 4 vCPUs (Intel Xeon).", "r²SCAN single point with independent-particle optics (4 atoms, 196 k-points, 1 k-point for the optics, 11 empty bands): 8 s on 4 vCPUs (Intel Xeon).", "Together these used 5.1 vCPU-minutes."]}}